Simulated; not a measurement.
{"formula": "TaMoB3", "space_group": "Cmcm", "property": "relaxed structure and formation energy", "method": {"name": "r²SCAN", "program": "dft", "known_error": "On alloys and other crystals with few anions or none in our tests, it missed measured formation enthalpies by 0.05 eV per atom and volumes by 1.5% on average. Its competing phases and elements may have used one too. Put on one zero, their energies agreed within 0.13 meV per atom in nine of ten, but about one magnetic run in fifty ended in another state."}, "notes": ["A learned potential took the relaxation's first steps, and DFT finished it. No distortion of lower symmetry was looked for, except any that an order of spins or orbitals brings, so the crystal may be unstable against one.", "The values with spin–orbit coupling rest on a further run, with no atom moved. All the others leave it out.", "The hull is built from a list of measured and predicted phases of these elements, in the same method. Most of those were relaxed by a learned potential and then loosely by DFT, which in a few left the potential's cell as it was.", "In our tests the cohesive energies of 22 transition metals missed by 0.4 eV per atom on average, and a compound carries its elements' errors in proportion.", "The states at the Fermi level are averaged over about 0.1 eV.", "A label such as B1 counts that element's sites, in the structure's order.", "The formation energy is relative to bcc Ta, bcc Mo and α-rhombohedral B.", "Our list of phases has no other structure of this formula, so none was compared."], "structure": {"cell": {"a": 3.235, "b": 19.198, "c": 3.094}, "sites": [["Ta", "4c", 0, 0.0709, 0.25], ["Mo", "4c", 0, 0.7991, 0.25], ["B", "4c", 0, 0.3823, 0.25], ["B", "4c", 0, 0.4768, 0.25], ["B", "4c", 0, 0.6694, 0.25]], "relaxed_in": "r²SCAN", "before_relaxation": {"source": "a calculated one, made by putting other elements into a structure from the Materials Project or the Crystallography Open Database and relaxing it with the learned potential PET-OMat", "space_group": "Cmcm", "cell": {"a": 3.254, "b": 19.197, "c": 3.106}, "sites": [["Ta", "4c", 0, 0.0712, 0.25], ["Mo", "4c", 0, 0.7971, 0.25], ["B", "4c", 0, 0.3818, 0.25], ["B", "4c", 0, 0.4764, 0.25], ["B", "4c", 0, 0.6684, 0.25]]}}, "values": {"formation_energy_eV_per_atom": -0.642, "energy_above_hull_meV_per_atom": 16, "cohesive_energy_eV_per_atom": 7.07, "band_gap_eV": 0.0, "states_at_fermi_level_per_eV_per_atom": 0.28, "unenhanced_sommerfeld_coefficient_mJ_per_K2_per_mol_of_atoms": 0.66, "density_g_per_cm3": 10.69, "volume_Å3_per_atom": 9.61, "magnetic_order": "none", "formation_energy_with_spin_orbit_eV_per_atom": -0.638, "band_gap_with_spin_orbit_eV": 0.0, "states_at_fermi_level_with_spin_orbit_per_eV_per_atom": 0.29, "dimensions_of_bonding": 3, "is_polar": false, "nearest_neighbours_Å": {"B–B": 1.79, "Mo–B": 2.27, "Ta–B": 2.41}, "neighbours": {"Ta": "12 B (4 at 2.41, 6 at 2.42 and 2 at 2.49 Å), 2 Mo at 2.94 Å and 6 Ta (2 at 3.09, 2 at 3.13 and 2 at 3.23 Å)", "Mo": "7 B (2 at 2.27, 4 at 2.32 and 1 at 2.49 Å), 8 Mo (4 at 2.93, 2 at 3.09 and 2 at 3.23 Å) and 2 Ta at 2.94 Å", "B1": "3 B (1 at 1.81 and 2 at 1.84 Å), 2 Mo at 2.27 Å and 4 Ta at 2.41 Å", "B2": "3 B (2 at 1.79 and 1 at 1.81 Å) and 6 Ta at 2.42 Å", "B3": "2 B at 1.84 Å (115° apart), 5 Mo (4 at 2.32 and 1 at 2.49 Å) and 2 Ta at 2.49 Å"}, "lowest_mixture_of_other_formulas": [{"formula": "Ta5B12", "space_group": "R-3m", "share_of_atoms": 0.486, "formation_energy_eV_per_atom": -0.711, "structure_is_from": "our own calculations"}, {"formula": "MoB", "space_group": "I4_1/amd", "share_of_atoms": 0.286, "formation_energy_eV_per_atom": -0.525, "structure_is_from": "the Materials Project"}, {"formula": "TaMoB2", "space_group": "Amm2", "share_of_atoms": 0.229, "formation_energy_eV_per_atom": -0.71, "structure_is_from": "the Materials Project"}], "energy_above_that_mixture_meV_per_atom": 16}, "notes_on_the_results": {"notes": ["The relaxed crystal is itself among the listed phases, one from Alexandria.", "No lower state came from starting with parallel or opposed spins."]}, "run_times": {"relaxation_and_ground_state": ["The learned potential PET-MAD, first guess at the structure, which DFT may not use (10 atoms): 13 s on 4 vCPUs (AMD EPYC).", "r²SCAN single point, 9 runs (10 atoms): from 8 s (96 k-points, spin-polarised) to 24 s (336 k-points, spin-polarised, light settings) on 4 vCPUs (AMD EPYC), summing to 2.2 min.", "r²SCAN single point, 4 runs (20 atoms, spin-polarised, light settings): from 9 s (168 k-points) to 20 s (240 k-points) on 16 vCPUs (AMD EPYC), summing to 54 s.", "r²SCAN relaxation, 2 runs (10 atoms): 10 s (384 k-points, 6 steps) and 12 s (900 k-points, 4 steps) on 16 vCPUs (AMD EPYC).", "r²SCAN single point with band energies (10 atoms, 528 k-points, bands at 387 k-points): 14 s on 16 vCPUs (AMD EPYC).", "r²SCAN single point with density of states (10 atoms, 196 k-points, 1,568-point k-mesh for the density of states): 6 s on 16 vCPUs (AMD EPYC).", "r²SCAN+SOC single point with density of states (10 atoms, 196 k-points, 1,568-point k-mesh for the density of states): 20 s on 16 vCPUs (AMD EPYC).", "Together these used 41 vCPU-minutes."]}}